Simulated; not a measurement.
{"formula": "Ti3Mn2Cu", "space_group": "P4/mmm", "property": "surface energy and work function", "of": {"face": "(1 0 0)", "terminations": ["3 Ti, with Mn2Cu at 1.52 Å beneath it as cut", "Mn2Cu, with 3 Ti at 1.52 Å beneath it as cut"]}, "method": {"name": "r²SCAN on a slab", "program": "dft", "known_error": "In our r²SCAN tests on four faces of Fe and Ni, work functions were 0.25 to 1.0 eV too low, and Fe's mean surface energy matched measurement; other magnets' are untested."}, "notes": ["The slab was started in the crystal's magnetic order, and no other was tried at the face.", "The surface stress is rough: in our test on one face of a metal, it went from 0.8 to 1.9 N/m with the mesh and the thickness.", "The moments are sizes, for each element's outermost atoms, however deep those lie. Each is within a sphere whose radius is about 0.4 of its atom's shortest bond, so a change in that bond at the face changes the value by that alone.", "The slab's two sides differ, so its energy and stress are their means, and any pair of numbers is in the order of the terminations.", "The slab is bare and stoichiometric. A learned potential (PET-OMat) chose its cut and starting positions, from which r²SCAN relaxed it, with its middle held. A reconstruction may have been missed, and no other thickness was tried.", "The remaining notes are on the crystal's structure and ground state.", "r²SCAN can give a metal moments that are too large, or that the real one lacks, and can choose the wrong order."], "values": {"mean_surface_energy_J_per_m2": 1.84, "work_function_eV": [3.56, 3.81], "mean_tensile_surface_stress_averaged_over_directions_N_per_m": 2.2, "outer_atoms_move_out_from_slab_middle_A": [{"Ti": -0.18}, {"Mn": 0.19, "Cu": -0.09}], "moment_within_spheres_of_topmost_atoms_μB": [{"Ti": 0.96, "Mn": 1.72}, {"Ti": 0.93, "Mn": 3.98}], "their_moment_within_spheres_in_the_crystal_μB": [{"Ti": {"least": 0.72, "greatest": 1.02}, "Mn": 2.65}, {"Ti": {"least": 0.72, "greatest": 1.02}, "Mn": 2.65}]}, "structure": {"cell": {"a": 3.037, "c": 9.39}, "sites": [["Ti", "1a", 0, 0, 0], ["Ti", "2g", 0, 0, 0.3312], ["Mn", "2h", 0.5, 0.5, 0.1648], ["Cu", "1d", 0.5, 0.5, 0.5]], "relaxed_in": "r²SCAN", "starting_structure": "a calculated one from the Open Quantum Materials Database", "slab": {"atoms": 24, "thickness_A": 12.1, "surface_cell": {"a": 3.04, "b": 9.39, "gamma": 90.0}}}, "ground_state": {"method": "r²SCAN", "program": "dft", "energy_above_hull_meV_per_atom": 21, "magnetic_order": "ferrimagnetic"}, "notes_on_the_results": {"notes": ["The cut breaks 28.1 Ti–Mn (2.65 to 2.66 Å), 14.0 Ti–Cu (2.67 Å), 10.5 Ti–Ti (3.04 Å), 7.0 Mn–Mn (3.04 Å) and 3.5 Cu–Cu (3.04 Å) bonds per nm², for the two new faces together."]}, "run_times": {"this_property": ["The learned potential PET-OMat, first guess at the structure, which DFT may not use (6 atoms): 8 s on 4 vCPUs (AMD EPYC).", "The learned potential PET-OMat, screening and relaxations of candidate slabs, 3 runs (at most 96 atoms): from 45 s (1 face) to 3.8 min (14 faces) on 16 vCPUs, summing to 5.6 min.", "r²SCAN relaxation in a fixed cell, 4 runs (spin-polarised, cell with vacuum): from 26 s (12 atoms, 144 k-points, 7 steps) to 18 min (48 atoms, 24 k-points, 15 steps) on 16 vCPUs, summing to 22 min.", "r²SCAN single point, 8 runs (spin-polarised): from 11 s (6 atoms, 2,268 k-points) to 3.7 min (48 atoms, 54 k-points, cell with vacuum) on 16 vCPUs, summing to 12 min.", "Together these used 11 vCPU-hours.", "These runs were for 4 cuts of its faces together."]}}